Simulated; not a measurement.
{"material": "amorphous Si₃₉Al₃₇La₂₄ oxynitride with 35% N", "family": "silicate, aluminate and oxynitride glasses", "design": {"Al": 37, "Mg": 0, "Sr": 0, "La": 24, "Y": 0, "Sc": 0, "Ta": 0, "Ti": 0, "nitrogen": 35}, "nominal_atomic_percent": {"Si": 15.97, "Al": 15.15, "La": 9.83, "O": 38.39, "N": 20.67}, "method": "A learned potential (a NEP fitted to r²SCAN) cooled 16 melts of about 400 atoms from 3695 K at 7 K/ps in LAMMPS. Anions were kept from pairing in the melts, and any percentage of N in the name is of the anions. The densities and neighbours are the potential's, at 300 K, over the 16 that stayed amorphous. The mean coordination counts the anions around a cation, which lie within 2.4 Å of Al, 3.2 Å of La and 2.1 Å of Si, or 0.1 Å more for nitrogen. The neighbours are counted in the same way. The rest are means over small cells, which the potential quenched faster. r²SCAN in the DFT code relaxed the atoms without spin, in a cell whose volume the potential had set, and HSE06 was run on the result. A gap lies between a cell's highest filled and lowest empty levels at Γ, so tail and defect states count. The formation energy is from the elements' crystals and O₂ and N₂ molecules, with no correction. The quench is many orders of magnitude faster than any real melt's, and the glass has no hydrogen or pores, so a deposited film may be denser or lighter. This composition may crystallise, unmix or lose nitrogen when it is really melted.", "check_against_measurements": {"summary": "This method's density was compared with 56 measurements on bulk silicate, aluminate and oxynitride glasses, of which 23 were new after the potential's last refit. It was 4% low on average and 11% low at worst, in the only glass with Ta, and a change between two glasses was off by 3.7% (root mean square). Only one glass had Ti, and every one with nitrogen also had Mg, Sr, Sc, Y or La. The number density is the same quantity over the known mean mass, so it has the same errors. No deposited film was compared, and nor was any gap, formation energy or coordination number.", "properties": {"density": {"bar": "met", "least_change_taken_as_resolved": "8%"}, "number density": {"bar": "met", "least_change_taken_as_resolved": "8%"}}}, "density_g_per_cm3": {"mean": 3.94, "standard_error": 0.01}, "atoms_per_nm3": {"mean": 75.919, "standard_error": 0.18}, "mean_coordination": {"mean": 4.836, "standard_error": 0.013}, "formation_energy_ev_per_atom": {"mean": -2.5, "standard_error": 0.008}, "r2scan_gap_ev": {"mean": 3.343, "standard_error": 0.048}, "hse06_gap_ev": {"mean": 4.346, "standard_error": 0.054}, "each_glass_density_g_per_cm3": [3.957, 3.92, 3.906, 3.943, 4.008, 3.94, 3.889, 3.983, 3.912, 3.939, 4.005, 3.945, 3.866, 3.953, 3.913, 3.968], "neighbours": {"Al": {"O": {"number": 2.615, "distance_angstrom": 1.807}, "N": {"number": 1.53, "distance_angstrom": 1.888}}, "La": {"O": {"number": 5.273, "distance_angstrom": 2.597}, "N": {"number": 1.984, "distance_angstrom": 2.721}}, "Si": {"O": {"number": 1.894, "distance_angstrom": 1.658}, "N": {"number": 2.106, "distance_angstrom": 1.725}}}, "small_cells": {"asked": 6, "relaxed": 6, "with_hse06": 6, "whose_relaxation_ended_early": 0, "with_crystalline_order": 0}, "run_times": ["a learned potential's quench at 7 K/ps in LAMMPS, 4 melts to a run, 4 runs (398 to 403 atoms): 4,410 to 5,894 s each on 4 vCPUs (AMD EPYC).", "a learned potential's quench of 6 small cells in LAMMPS (78 atoms): 483 s on 4 vCPUs (AMD EPYC).", "r²SCAN relaxation, 6 runs (76 to 83 atoms): 25 to 71 s each on 16 vCPUs (AMD EPYC).", "r²SCAN single point, 6 runs (76 to 83 atoms): 6 to 14 s each on 16 vCPUs (AMD EPYC).", "HSE06 single point, 6 runs (76 to 83 atoms): 13 to 30 s each on 16 vCPUs (AMD EPYC)."]}